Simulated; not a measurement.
{"formula": "AcAlIO6", "space_group": "P312", "property": "orbital make-up of the electronic states", "method": {"name": "r²SCAN, with Löwdin's projections of the states", "program": "our DFT code", "known_error": "In our tests on 61 crystals, our DFT code and VASP agreed within 0.05 eV on a centre and 1 point on a share nine times in ten, but another choice of orbitals often changes a share by 10 to 60% of itself, and typically moves a centre by 0.1 eV, or by 0.3 for an early metal's d and 0.7 for a metal's p."}, "notes": ["Our DFT code projects the states on free atoms' orbitals, made orthogonal by Löwdin's method, and our own script averages over energy, so counts and shares are approximate.", "A shell's centre is the mean energy of the middle 80% of its filled states, over all its element's atoms, and its marks are the means around their 10% and 90% points. Its count includes its share of the bonds, so a formally empty shell has one too.", "What a shell has below the lowest energy that is counted, as in the 2s bands of N, O and F, is left out, so its count can be short.", "Energies are from the Fermi level, and states are counted down to −12 eV. A shell may have gaps between its marks, so its centre is a mean and needn't be a level. Weight in a distant band can pull a mark far out, and the centre too.", "Densities of states are of both spins, and are converged to about 5%, except beside narrow peaks and in dips. Those at the Fermi level are averaged over about 0.1 eV, so beside a steep edge they take in its tail.", "The rest of the states lies in shells that aren't named, such as most elements' outer s, or in no orbital, as between the atoms. Most metals' empty p shells aren't projected on, so their neighbours' counts and shares take in part of that weight.", "The d shell of Ac is wide enough to take in part of the neighbours' states, so its weight in the filled states and at the Fermi level can be too high.", "The f shell of Ac is empty in the free atom, so its count is mixed in from other states, and its weight in the filled states and at the Fermi level depends much on the projection.", "These states are calculated without spin–orbit coupling, which would split I 5p.", "The remaining notes are on the crystal's structure and ground state.", "Without a U, r²SCAN can turn an insulating oxide or halide with moments into a metal.", "r²SCAN can give a metal moments that are too large, or that the real one lacks, and can choose the wrong order."], "caution": "The crystal's structure or ground state is in some doubt; see the notes after the results.", "values": {"filled_shells": {"Al 3p": {"electrons_per_atom": 0.6, "centre_eV": -5.66, "lower_mark_eV": -8.0, "upper_mark_eV": -4.1}, "Ac 6d": {"electrons_per_atom": 0.9, "centre_eV": -4.76, "lower_mark_eV": -7.7, "upper_mark_eV": -3.0}, "Ac 5f": {"electrons_per_atom": 0.4, "centre_eV": -4.13, "lower_mark_eV": -7.4, "upper_mark_eV": -2.7}, "I 5p": {"electrons_per_atom": 1.8, "centre_eV": -7.87, "lower_mark_eV": -8.3, "upper_mark_eV": -6.6}, "O 2p": {"electrons_per_atom": 4.8, "centre_eV": -4.3, "lower_mark_eV": -7.5, "upper_mark_eV": -2.8}}, "states_at_the_fermi_level_per_eV_per_atom": 0.085, "mean_states_per_eV_per_atom_in_ranges_from_the_fermi_level": {"−1.5 to 0 eV": 0.074, "−0.3 to 0 eV": 0.31, "0 to 0.3 eV": 0.038, "0 to 1.5 eV": 0.074}, "shares_at_the_fermi_level_percent": {"O 2p": 67, "Ac 6d": 3, "Ac 5f": 1, "the rest": 28}, "states_at_the_fermi_level_per_eV_per_atom_of_its_element": {"Al 3p": 0.001, "Ac 6d": 0.023, "Ac 5f": 0.009, "I 5p": 0.001, "O 2p": 0.086}}, "structure": {"cell": {"a": 5.182, "c": 5.42}, "sites": [["Al", "1a", 0, 0, 0], ["Ac", "1d", "1/3", "2/3", 0.5], ["I", "1e", "2/3", "1/3", 0], ["O", "6l", 0.3218, 0.0414, 0.7969]], "relaxed_in": "r²SCAN", "starting_structure": "a calculated one from the Alexandria database"}, "ground_state": {"method": "r²SCAN", "program": "our DFT code", "energy_above_hull_meV_per_atom": 76, "magnetic_order": "ferromagnetic", "kind_of_order_is_decided_in_this_method": false}, "notes_on_the_results": {"notes": ["Within 1.5 eV of the Fermi level the density of states, per eV and atom and averaged over about 0.1 eV, is highest (0.37) at −0.15 eV. It stays above half of that from −0.28 to −0.03 eV. Within 1.5 eV of the Fermi level it is lowest (0.000) at the upper end of that range.", "The remaining notes are on the crystal's structure and ground state.", "The magnetic order is undecided, since a rougher run with opposed spins, which are slight within the atomic spheres, ended near or below parallel spins and wasn't followed up."]}, "run_times": {"this_property": ["Our DFT code, r²SCAN single point with density of states (9 atoms, 448 k-points, 2,700-point k-mesh for the density of states, spin-polarised): 1.9 min on 16 vCPUs (Intel Xeon)."]}}